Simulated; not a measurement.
{"material": "amorphous SiO₂/largely crystalline HfO₂ with an oxide layer of 75% Pb and 25% Sm", "family": "dipole layers between amorphous silica and largely crystalline hafnia", "design": {"dopant": "Pb", "codopant": "Sm", "share": 25}, "added_cations_1e14_per_cm2": {"Pb": 5.44, "Sm": 1.81}, "method": "Learned potentials made this structure. NEP89 quenched the two films, and PET-MAD relaxed them, and then, with every mass set to 25 u, melted the middle of the stack at 5000 K, held it at 3200 K for 4.5 ps, cooled it to 1400 K in 9 ps and then to 100 K, and relaxed it. r²SCAN in our DFT code at 500 eV (PAW, Γ point, dipole correction) then relaxed it for up to 12 steps, towards 0.12 eV/Å. Atoms tagged 0 stayed where the potentials put them, and those tagged 2 moved as one body. The undoped stacks' and crystalline oxides' values were calculated beforehand in our DFT code, with the same PAW files. A threshold shift is the vacuum step of a blank, which is the same stack with a layer of HfO₂, less this stack's. The learned potential is poor for open 4f shells, so it melted Y in place of Sm, and only the DFT relaxation tells the two apart. There Sm is trivalent, with its 4f electrons held in the core, so their levels are left out of the gap.", "check_against_measurements": "This method missed its check: for six elements, differences between mean shifts were 0.32 V off, where 0.25 was allowed and predicting no change gives 0.44. That supports a large change's direction, and not its size. The other quantities are unchecked. No measured shift was compared for Pb. No measured shift was compared for Sm.", "limits": "There is no silicon channel, gate metal or fixed charge, and the layer was put at the interface by hand. The potentials have no explicit long-range electrostatics. PET-MAD's energies favour large dipoles more than r²SCAN's do, so it probably exaggerates differences between layers. The slab's free faces can set its gap. The melt's height is fixed by an assumed volume for each oxide, which the added thickness mostly repeats.", "note": "This is one small glass. Its step scatters from glass to glass by 0.6 to 1.2 V, depending on the layer, so only the mean of many is a prediction. A state's shares are as our DFT code divides it among the atoms, and another division would give other shares.", "caution": "Some of these results are doubtful; see the notes after them.", "zero_of_the_shifts": "The blank only adds HfO₂ to HfO₂, which should shift nothing, yet its vacuum step lies 0.26 ± 0.05 V from that of the stack with no layer, for an unknown cause. So the zero of these shifts is unsure by about that much, and those from the blank were mostly more negative than the measured ones.", "threshold_shift_of_all_cells_V": {"mean": -0.701, "standard_error": 0.072, "cells": 126, "mean_from_the_stack_with_no_layer": -0.436}, "r2SCAN": {"vacuum_step_hafnia_less_silica_eV": -0.753, "slab_gap_eV": 3.814, "highest_filled_state_shares": {"Si": 0.0, "O": 0.92, "Hf": 0.04, "Pb": 0.04, "Sm": 0.0}, "lowest_empty_state_shares": {"Si": 0.01, "O": 0.42, "Hf": 0.05, "Pb": 0.48, "Sm": 0.04}, "threshold_shift_V": -0.62, "largest_force_left_eV_per_angstrom": 0.253, "dopants": {"Pb": {"effective_coordination_number": 3.94, "oxygen_bond_angstrom": 2.401, "share_of_its_oxygens_on_Si": 0.43, "share_of_its_oxygens_on_Hf": 0.62}, "Sm": {"effective_coordination_number": 4.99, "oxygen_bond_angstrom": 2.308, "share_of_its_oxygens_on_Si": 0.45, "share_of_its_oxygens_on_Hf": 0.55}}, "Si_O_Si_bridges": 42, "oxygens_on_one_Si": 12, "O_O_bonds": 0}, "structure_from_the_learned_potentials": {"cell_angstrom": [10.5, 10.5, 30.0], "elements": "Si Si Si O Si O Si O O O O Si Si Si Si O O Si O Si Si O O Si O Si O O Si O O Si O Si O Si Si O Si Si Si O O O O O O O O Si O O O O Si O O O O O O O O O O O O O O O O O O Hf Hf O O O O O O O O O Hf O O O O O O O O Hf O O O Hf O Hf O O Hf O Hf Hf Hf O O O Hf O O Hf Hf O O Hf O O Hf Hf O O O Hf Hf O O Hf Hf O Hf O O O O Hf Hf O O Hf O O O O Pb O O O O Sm O Pb Pb Sm Pb Pb Pb O O", "tags": "10111100011101110101110110100110100001000111000001010100100100000101011121111211211122212221211122121122112222222211222211212111121121211212122111111111111111111", "positions_angstrom": [[3.251, 9.256, 13.226], [4.583, 10.281, 6.405], [7.867, 3.18, 11.719], [0.093, 0.001, 12.056], [7.266, 7.325, 11.023], [8.395, 3.936, 10.361], [7.96, 3.932, 8.79], [3.571, 0.845, 5.647], [2.392, 4.998, 7.909], [4.224, 2.467, 11.898], [6.071, 6.917, 9.968], [0.707, 1.57, 19.802], [2.43, 1.911, 6.164], [2.932, 1.514, 11.862], [5.082, 3.063, 10.666], [2.935, 0.968, 10.272], [4.439, 0.126, 8.008], [3.357, 5.378, 11.138], [9.932, 1.533, 7.663], [0.982, 3.551, 11.753], [9.839, 1.203, 11.28], [4.692, 8.72, 12.773], [4.771, 2.489, 9.185], [0.368, 8.868, 12.07], [7.591, 4.173, 12.921], [3.667, 1.329, 8.809], [3.121, 6.513, 10.002], [2.744, 3.464, 5.736], [8.448, 7.494, 6.962], [1.692, 5.097, 17.327], [1.929, 8.617, 12.537], [3.612, 7.319, 6.692], [3.52, 5.834, 12.646], [7.721, 10.218, 6.223], [0.664, 5.128, 6.043], [2.115, 6.365, 8.74], [6.062, 6.389, 8.43], [0.266, 2.446, 10.763], [2.249, 4.91, 6.284], [8.604, 1.15, 8.517], [9.87, 1.815, 6.059], [4.814, 4.646, 10.732], [0.193, 8.489, 10.494], [8.741, 6.688, 10.562], [9.361, 3.34, 5.722], [0.924, 1.578, 5.594], [7.606, 2.42, 8.332], [9.434, 7.773, 8.239], [8.337, 8.736, 5.921], [9.973, 7.308, 9.674], [4.711, 6.505, 7.57], [6.521, 2.508, 11.095], [7.852, 10.403, 7.836], [7.432, 8.912, 11.055], [9.651, 4.77, 6.465], [9.295, 4.494, 8.038], [0.62, 6.232, 9.333], [6.132, 10.405, 5.878], [3.072, 6.178, 5.636], [5.934, 5.742, 16.86], [4.128, 8.732, 6.106], [7.008, 7.414, 7.655], [8.808, 6.131, 6.131], [6.715, 4.896, 8.42], [2.352, 7.602, 7.701], [10.002, 7.931, 13.025], [8.712, 0.802, 5.48], [0.084, 4.498, 12.654], [2.51, 1.845, 7.791], [9.018, 0.693, 9.985], [8.74, 1.91, 12.244], [2.153, 4.292, 10.896], [8.647, 1.657, 24.447], [3.016, 6.699, 20.462], [3.345, 0.119, 20.306], [3.844, 3.688, 15.856], [7.001, 6.71, 12.49], [8.616, 3.408, 22.492], [9.769, 6.969, 18.538], [8.911, 4.516, 17.951], [0.962, 8.643, 24.52], [4.391, 8.684, 20.602], [6.478, 2.22, 17.315], [4.505, 5.11, 20.942], [4.771, 5.145, 22.977], [8.65, 8.649, 24.456], [8.614, 10.396, 22.5], [7.005, 0.809, 19.516], [5.891, 3.399, 22.68], [3.401, 1.65, 24.459], [8.62, 6.907, 22.491], [7.203, 8.137, 17.511], [0.646, 6.902, 22.691], [4.502, 2.148, 16.998], [9.802, 8.641, 20.785], [1.319, 0.109, 19.304], [3.402, 8.64, 24.447], [7.36, 6.898, 24.073], [4.531, 1.667, 20.866], [10.027, 5.153, 22.978], [9.832, 5.296, 20.692], [3.966, 0.599, 18.485], [7.355, 3.403, 24.073], [3.368, 6.879, 22.499], [8.663, 6.921, 20.376], [5.789, 7.756, 19.07], [10.027, 8.648, 22.99], [3.361, 10.402, 22.502], [3.362, 3.39, 22.493], [3.4, 5.136, 24.453], [10.027, 1.651, 22.985], [0.96, 1.651, 24.515], [0.957, 5.151, 24.511], [7.358, 10.4, 24.081], [7.928, 6.154, 17.199], [2.559, 1.338, 16.432], [0.639, 3.401, 22.694], [2.112, 10.397, 24.09], [6.211, 8.646, 24.504], [0.64, 10.398, 22.707], [3.456, 3.478, 20.406], [3.869, 5.307, 17.183], [6.206, 5.15, 24.502], [1.752, 8.038, 19.91], [8.647, 5.157, 24.444], [0.236, 4.808, 18.811], [8.416, 10.273, 20.373], [4.811, 8.839, 17.579], [9.18, 10.0, 18.518], [2.11, 6.893, 24.084], [3.246, 9.976, 16.735], [7.091, 6.181, 19.359], [4.77, 1.65, 22.982], [7.213, 8.588, 20.32], [6.208, 1.656, 24.506], [9.887, 1.349, 20.738], [2.055, 1.91, 20.661], [4.778, 8.644, 22.98], [0.333, 8.8, 18.736], [5.886, 10.4, 22.696], [1.533, 8.823, 17.104], [2.111, 3.397, 24.081], [5.892, 6.895, 22.682], [4.184, 3.556, 18.514], [0.471, 2.791, 18.78], [5.061, 0.394, 16.066], [1.497, 7.279, 15.336], [8.589, 6.208, 15.387], [3.202, 0.334, 12.885], [4.116, 6.552, 18.81], [2.001, 4.954, 20.1], [6.776, 10.489, 17.529], [3.052, 9.115, 14.855], [1.635, 3.159, 15.535], [7.152, 3.202, 19.23], [9.03, 5.972, 13.259], [5.523, 7.84, 15.522], [5.508, 5.257, 13.532], [5.711, 10.082, 11.302], [3.584, 6.641, 15.763], [1.81, 2.413, 12.651]]}, "structure_after_r2SCAN": {"cell_angstrom": [10.5, 10.5, 30.0], "elements": "Si Si Si O Si O Si O O O O Si Si Si Si O O Si O Si Si O O Si O Si O O Si O O Si O Si O Si Si O Si Si Si O O O O O O O O Si O O O O Si O O O O O O O O O O O O O O O O O O Hf Hf O O O O O O O O O Hf O O O O O O O O Hf O O O Hf O Hf O O Hf O Hf Hf Hf O O O Hf O O Hf Hf O O Hf O O Hf Hf O O O Hf Hf O O Hf Hf O Hf O O O O Hf Hf O O Hf O O O O Pb O O O O Sm O Pb Pb Sm Pb Pb Pb O O", "tags": "10111100011101110101110110100110100001000111000001010100100100000101011121111211211122212221211122121122112222222211222211212111121121211212122111111111111111111", "positions_angstrom": [[3.441, 9.176, 12.838], [4.583, 10.281, 6.405], [7.934, 3.145, 11.721], [0.242, 0.049, 11.957], [7.248, 7.292, 11.057], [8.41, 3.928, 10.357], [7.96, 3.932, 8.79], [3.571, 0.845, 5.647], [2.392, 4.998, 7.909], [4.296, 2.385, 11.886], [6.067, 6.943, 9.953], [1.069, 1.099, 19.344], [2.43, 1.911, 6.164], [2.994, 1.441, 11.837], [5.132, 3.037, 10.667], [2.965, 0.914, 10.254], [4.439, 0.126, 8.008], [3.399, 5.341, 11.089], [9.932, 1.533, 7.663], [1.093, 3.503, 11.563], [9.924, 1.21, 11.194], [4.75, 8.817, 12.032], [4.771, 2.489, 9.185], [0.458, 8.913, 11.948], [7.709, 4.07, 12.973], [3.667, 1.329, 8.809], [3.157, 6.494, 9.98], [2.744, 3.464, 5.736], [8.448, 7.494, 6.962], [2.101, 4.606, 16.97], [2.043, 8.58, 12.252], [3.612, 7.319, 6.692], [3.389, 5.771, 12.621], [7.721, 10.218, 6.223], [0.664, 5.128, 6.043], [2.115, 6.365, 8.74], [6.062, 6.389, 8.43], [0.321, 2.428, 10.591], [2.249, 4.91, 6.284], [8.604, 1.15, 8.517], [9.87, 1.815, 6.059], [4.883, 4.625, 10.792], [0.168, 8.551, 10.392], [8.743, 6.661, 10.549], [9.361, 3.34, 5.722], [0.924, 1.578, 5.594], [7.606, 2.42, 8.332], [9.434, 7.773, 8.239], [8.337, 8.736, 5.921], [9.961, 7.308, 9.668], [4.711, 6.505, 7.57], [6.576, 2.482, 11.095], [7.852, 10.403, 7.836], [7.544, 8.866, 11.063], [9.651, 4.77, 6.465], [9.295, 4.494, 8.038], [0.634, 6.239, 9.366], [6.132, 10.405, 5.878], [3.072, 6.178, 5.636], [6.325, 5.148, 16.288], [4.128, 8.732, 6.106], [7.008, 7.414, 7.655], [8.808, 6.131, 6.131], [6.715, 4.896, 8.42], [2.352, 7.602, 7.701], [10.124, 8.03, 12.955], [8.712, 0.802, 5.48], [0.267, 4.521, 12.433], [2.51, 1.845, 7.791], [9.004, 0.671, 9.978], [8.87, 1.902, 12.204], [2.307, 4.176, 10.719], [9.001, 1.187, 24.002], [3.4, 6.205, 20.018], [3.695, -0.331, 19.863], [4.182, 3.209, 15.428], [6.987, 6.624, 12.487], [8.97, 2.938, 22.048], [10.115, 6.49, 18.148], [9.226, 4.048, 17.561], [1.316, 8.173, 24.076], [4.736, 8.23, 20.178], [6.878, 1.864, 16.821], [4.864, 4.616, 20.503], [5.125, 4.676, 22.532], [9.004, 8.18, 24.012], [8.968, 9.927, 22.056], [7.451, 0.369, 18.991], [6.245, 2.929, 22.236], [3.755, 1.18, 24.014], [8.973, 6.438, 22.046], [7.451, 7.736, 17.072], [1.0, 6.432, 22.246], [4.897, 1.618, 16.559], [10.168, 8.19, 20.343], [1.667, -0.383, 18.884], [3.756, 8.171, 24.002], [7.714, 6.429, 23.628], [4.894, 1.2, 20.418], [10.381, 4.684, 22.533], [10.173, 4.841, 20.261], [4.28, 0.146, 18.049], [7.709, 2.933, 23.628], [3.721, 6.409, 22.054], [9.008, 6.499, 19.949], [6.105, 7.433, 18.646], [10.381, 8.179, 22.545], [3.715, 9.932, 22.057], [3.716, 2.92, 22.048], [3.754, 4.667, 24.008], [10.381, 1.181, 22.54], [1.314, 1.182, 24.07], [1.311, 4.681, 24.066], [7.712, 9.931, 23.636], [8.2, 5.7, 16.842], [2.937, 0.868, 16.01], [0.993, 2.931, 22.25], [2.465, 9.927, 23.646], [6.565, 8.177, 24.06], [0.994, 9.928, 22.262], [3.814, 3.001, 19.96], [4.221, 4.823, 16.803], [6.56, 4.68, 24.057], [2.115, 7.488, 19.382], [9.001, 4.688, 23.999], [0.555, 4.369, 18.414], [8.813, 9.821, 19.929], [4.934, 8.265, 17.154], [9.586, 9.55, 18.043], [2.464, 6.423, 23.639], [3.527, 9.473, 16.345], [7.405, 5.804, 18.921], [5.124, 1.181, 22.538], [7.587, 8.175, 19.896], [6.562, 1.186, 24.061], [10.259, 0.892, 20.293], [2.408, 1.45, 20.207], [5.132, 8.175, 22.535], [0.726, 8.297, 18.216], [6.24, 9.93, 22.252], [1.841, 8.392, 16.594], [2.465, 2.927, 23.637], [6.246, 6.425, 22.237], [4.57, 3.068, 18.069], [0.821, 2.318, 18.31], [5.495, -0.134, 15.675], [2.081, 6.658, 14.354], [9.13, 6.054, 15.223], [3.217, 0.275, 12.888], [4.564, 6.037, 18.405], [2.354, 4.48, 19.681], [7.575, 10.187, 16.896], [3.518, 8.659, 14.39], [1.843, 2.672, 15.388], [7.454, 2.806, 18.8], [9.152, 5.953, 13.076], [5.872, 7.641, 15.077], [5.421, 4.671, 13.641], [5.904, 10.083, 10.682], [4.064, 6.11, 15.281], [1.851, 2.371, 12.522]]}, "notes_on_the_results": {"known_limit": "Where our DFT code holds a lanthanide's 4f shell in the core, it uses pslibrary's PAW files with an added f projector. That projector was set by agreement with VASP, so a repeat in VASP isn't wholly independent. "}, "run_times": ["melt and quench of 2 cells with the learned potential PET-MAD, 64 runs (161 atoms): 2,015 to 6,331 s each on 4 vCPUs (AMD EPYC, Intel Xeon).", "r²SCAN relaxation in our DFT code, 127 runs (161 atoms): 126 to 974 s each on 16 vCPUs (AMD EPYC, Intel Xeon).", "HSE06 single point in our DFT code, 4 runs (161 atoms): 677 to 1,255 s each on 16 vCPUs (AMD EPYC, Intel Xeon)."]}